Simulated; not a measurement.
{"formula": "Ca6Mg3Zn", "space_group": "P2_1/m", "property": "plasma frequency and Fermi velocity", "method": {"name": "r²SCAN", "program": "The DFT code and BoltzTraP2 26.3.1", "known_error": "In our tests on 28 metals, its plasma frequencies missed the measured ones by 13% in the median and were mostly too high, most of all in the magnets Fe and FeSn, at 1.7 and 2.6 times the measured."}, "notes": ["BoltzTraP2 interpolated the bands from 14220 irreducible k-points. The sums over the Fermi surface are at 300 K, without spin–orbit coupling. The plasma frequency is Drude's, unscreened. All electrons are taken to have one mean free path λ, which isn't calculated. Correlations that make electrons heavier are left out."], "caution": "Some of these results are doubtful; see the notes after them.", "values": {"plasma_frequency_eV": 2.73, "rms_fermi_velocity_1e5_m_per_s": 3.4, "resistivity_times_mean_free_path_1e-16_ohm_m2": 24.8, "lowest_plasma_frequency_eV": 2.54, "highest_plasma_frequency_eV": 3.01, "resistivity_times_mean_free_path_along_best_axis_1e-16_ohm_m2": 21.3, "resistivity_times_mean_free_path_along_worst_axis_1e-16_ohm_m2": 27.3}, "structure": {"cell": {"a": 9.577, "b": 5.646, "c": 12.761, "beta": 111.28}, "sites": [["Ca", "2e", 0.0089, 0.25, 0.4151], ["Ca", "2e", 0.267, 0.25, -0.0002], ["Ca", "2e", 0.3634, 0.25, 0.345], ["Ca", "2e", 0.3829, 0.25, 0.6479], ["Ca", "2e", 0.6468, 0.25, 0.1695], ["Ca", "2e", 0.821, 0.25, 0.8467], ["Mg", "2e", 0.0767, 0.25, 0.7257], ["Mg", "2e", 0.7395, 0.25, 0.5395], ["Mg", "2e", 0.9765, 0.25, 0.1362], ["Zn", "2e", 0.5399, 0.25, 0.9094]], "relaxed_in": "r²SCAN", "starting_structure": "a calculated one from the Alexandria database"}, "ground_state": {"method": "r²SCAN", "program": "dft", "energy_above_hull_meV_per_atom": 40, "magnetic_order": "none"}, "notes_on_the_results": {"notes": ["The plasma frequency is 3.01 eV at 11° from the normal to the bc plane, 2.61 at 11° from c and 2.54 along b, with a root mean square of 2.73. On their own k-mesh, these sums have 0.79 states per eV and atom at the Fermi level.", "The resistivity times λ is 21.3 × 10⁻¹⁶ Ω m² at 9° from the normal to the bc plane, 26.9 at 9° from c and 27.3 along b, with a harmonic mean of 24.8.", "These figures aren't quite converged: between the two densest k-meshes that were used, the lowest, the middle and the highest plasma frequency differ by 0.06, 0.13 and 0.08 eV, and their root mean square by 3%."]}, "run_times": {"this_property": ["r²SCAN single point with band energies, 26 runs (20 atoms, 72 k-points): from 14 s (bands at 39 k-points) to 3.9 min (bands at 1,264 k-points) on 16 vCPUs (AMD EPYC), summing to 42 min.", "BoltzTraP2, band interpolation and Boltzmann transport, 5 runs (20 atoms, 14 bands): from 4 s (98 irreducible k-points) to 27 s (1,869 irreducible k-points) on 4 vCPUs (AMD EPYC), summing to 48 s.", "BoltzTraP2, band interpolation and Boltzmann transport, 2 runs (20 atoms, 14 bands): 65 s (5,056 irreducible k-points) and 12 min (14,220 irreducible k-points) on 32 vCPUs.", "Together these used 18 vCPU-hours."]}}